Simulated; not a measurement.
{"fragment": "SiH3Cl", "formula": "SiH3Cl", "covered_by": "F*, 16 in the cell, or 10.1 a nm²", "face": "MnP-type RhSi(011)", "about": "Part of a network of reactions for the thermal atomic layer deposition of RhSi on itself. The slab was cut from the crystal at rev-vdW-DF2's lattice (a = 5.570, b = 3.107, c = 6.393 Å), and is 7.0 Å thick, with its lowest 50% of atoms held and Si outermost. In rev-vdW-DF2 it had the lowest surface energy of 38 endings of 9 low-index faces that aren't polar, each in its smallest cell, at chemical potentials midway between those of the film's equilibria with its two neighbouring solids. In rev-vdW-DF2's tests of this slab with Cl, CO and an adatom, a finer k-mesh than the energies' moved an energy of adsorption by up to 0.02 eV (1.2%), and more held layers by 0.05 eV (3.8%), where the percentages are of those energies' mean size. The film is taken to be this form of the crystal, though it may grow in another, or be amorphous.", "method": "Plane-wave PAW DFT in our DFT code. rev-vdW-DF2 made the structures and vibrations, from starts that learned potentials proposed, and r²SCAN+rVV10, optB88-vdW and RPBE are single points on those structures. optB88-vdW is close kin to rev-vdW-DF2, so their agreement shows little. RPBE has no dispersion, so it binds large fragments too weakly, to the slab and to each other. A star marks what is adsorbed. Energies are electronic, with no zero-point energy unless they say so. PET-MAD ran with D3 dispersion. The slab is Rh48Si48, with its lowest 48 atoms held, in a cell of 1.58 nm² by 25 Å, with a dipole correction. Its k-mesh is 2×2 shifted for structures and 2×2 shifted for energies, which are extrapolated from a Gaussian smearing of 0.2 eV. Each energy had a search for lower electronic states. rev-vdW-DF2's also tested for a magnet, and the other methods have spin only where it found one. In a bond or a structure the slab's atoms are marked (s) and the layer's (l), and z is from the slab's highest atom under the layer alone. Atoms count as bonded within 1.22 times the sum of their covalent radii plus 0.1 Å, and hollows of different stacking aren't told apart. Wavenumbers are with the slab held still, so by the reduced mass the stretch of a bond to one of its atoms is too low, by up to about half where that atom is much the lighter. The layer is held still too, so the stretch of a heavy atom's bond to one of its light atoms can be several times too low. The layer's copies are spectators, and whatever the equation names is added to them. Every structure has that same count, which stay whole on the slab but are arranged anew, and its energy is taken against the layer alone, as its own search arranged it, which needn't be the lowest way. What is added can squeeze the spectators into the rest of a small cell, which can cost more than on a wide face at this coverage. Only a metal atom that is added, bare or in a complex, may bond to spectators, and not if one of its ligands is their like. Any other bond to one counts as another species, and so as another step. Whether such a layer would form, or last at a process's temperature, isn't tested here.", "the_layer_alone_in_rev-vdW-DF2": {"copies_by_their_bonds": {"F to 1 Si": 13, "F to 1 Rh and 1 Si": 3}, "it_rebuilds_the_face": "It moves atoms of the slab by up to about 1.8 Å."}, "known_errors": ["Against 9 binding energies of H, O and small molecules on Ru, Rh and Ir, derived from measurements, the mean absolute error was 0.33 eV (29% of the mean size) in rev-vdW-DF2, 0.49 (43%) in r²SCAN+rVV10, 0.33 (29%) in optB88-vdW and 0.29 (25%) in RPBE. In rev-vdW-DF2, all of them were too strong. RPBE's error is mostly that of NH₃ and two alkanes, which it binds too weakly or not at all. In rev-vdW-DF2, 7 differences between them of over 0.2 eV (0.61 on average) were 25% off, and 100% had the right sign. So rev-vdW-DF2 missed our pass mark (0.2 eV and 25%, with differences under 50% off and 85% right in sign). Trends between faces are barely tested. No measured case had a halogen, a precursor or a large ligand, or was on Mo or a compound.", "That check is of clean faces. Among spectators only two values were checked, water's binding among O on Ru and CO's barrier to burning among O on Rh (with 0.44 of a layer, against the measured 0.5), and the mean absolute error was 0.18 eV (20% of the mean size) in rev-vdW-DF2, 0.33 (37%) in r²SCAN+rVV10, 0.18 (21%) in optB88-vdW and 0.27 (30%) in RPBE. These are too few for a pass.", "A lower arrangement may exist. A fragment that is no step's reactant has seldom had such a start.", "Of 161 random states and tops on covered faces, a search twice as long from another seed found one lower by over 0.1 eV for 29 (18%), by 1.12 eV at most, and only a higher one for 25. It found one for 1 of the 2 that had none.", "In 14 random cases with no spin in the narrower cells, VASP's r²SCAN+rVV10 gave the saddles' heights over their two ends within 0.008 eV of this program's on average (1.0% of their mean size), and 0.04 eV at worst."], "search": "The learned potential PET-MAD relaxed 112 starts, and then 144 changes to the lowest. The starts brought the free molecule down onto the layer or into a hole in it, or took its poses from the clean face, so a lower form may lie behind a barrier. One more had DFT's state on the clean face, held while the spectators settled. Some were set aside, as a spectator rose out of contact with the slab (7 starts); one of the slab's atoms left its site (4 starts); it bonded to a spectator (2 starts). Another learned potential relaxed the lowest again. DFT relaxed 7 of the proposed structures.", "reaction": "SiH3Cl(g) → SiH3Cl*", "its_energy_eV": {"covered": {"rev-vdW-DF2": -0.54, "r²SCAN+rVV10": -0.61, "optB88-vdW": -0.64, "RPBE": 0.3, "range": "0.94 eV, 180% of their mean size (0.10 eV without RPBE)", "signs": "differ, but only by RPBE's"}, "clean": {"rev-vdW-DF2": -0.61, "r²SCAN+rVV10": -0.69, "optB88-vdW": -0.55, "RPBE": 0.08}}, "rise_from_the_clean_face_eV": {"rev-vdW-DF2": 0.07, "r²SCAN+rVV10": 0.09, "optB88-vdW": -0.09, "RPBE": 0.22, "range": "0.31 eV, 264% of their mean size (0.18 eV without RPBE)", "signs": "differ"}, "in_rev-vdW-DF2": {"bonded": "Cl to 1 Rh", "bonded_on_the_clean_face": "Si to 1 Rh; H to 1 Rh", "bonds_to_the_slab_Å": {"Cl5–Rh(s)": [2.72]}, "own_bonds_Å": {"Si1–H2": 1.48, "Si1–H3": 1.48, "Si1–H4": 1.48, "Si1–Cl5": 2.13}, "bader_charge_e": 0.12, "bader_charges_e": {"Si1": 2.67, "H2": -0.62, "H3": -0.62, "H4": -0.62, "Cl5": -0.68}, "work_function_eV": {"the_layer_alone": 6.82, "with_it": 6.26}, "wavenumbers_cm-1": "32 69 80 87 128 142 452 606 608 878 914 923 2203 2227 2256", "to_the_nearest_spectators_Å": ["H3–F(l) 2.41", "Cl5–F(l) 3.08", "Cl5–F(l) 3.20"], "structure_Å": "Si1 0.00 0.00 2.34; H2 1.11 -0.45 3.21; H3 -0.70 -1.12 1.67; H4 -0.91 0.95 3.01; Cl5 0.98 1.09 0.80; Rh(s) 0.09 1.56 -1.73; F(l) -2.02 -2.85 0.63; F(l) 4.04 0.71 0.84; F(l) 2.34 -1.79 0.59"}, "notes": ["SiH3Cl* is bound differently on the clean face (Si to 1 Rh; H to 1 Rh), so the two faces' values are of unlike states."], "doubts": ["Some of these results are doubtful; see the notes after them."], "notes_on_the_results": {"doubts": ["SiH3Cl*, with the layer, moves an atom of the slab by about 1.8 Å, so it doesn't simply lie on the face as that was cut.", "In rev-vdW-DF2 1 of 7 starts of SiH3Cl* didn't stay as they were. The lowest of those moved an atom of the surface by 2.5 Å, 1.21 eV above the given state.", "In rev-vdW-DF2 3 of 5 starts of SiH3Cl* on the clean face didn't stay as they were. The lowest of those became SiH2* + Cl* + H*, 1.19 eV below the given state, which may be short-lived."]}, "run_times": ["a search for a fragment's layers with the learned potential PET-MAD (128 atoms): 7,575 s on 16 vCPUs (AMD EPYC).", "anneals by molecular dynamics, and relaxations with a learned potential, and not DFT (112 atoms): 118 s on one shared H100.", "relaxations with a learned potential, and not DFT, 2 runs (112 to 117 atoms): 2 to 3 s each on one shared H100.", "rev-vdW-DF2 relaxation of a slab in our DFT code, 12 runs (112 to 117 atoms): 119 to 544 s each on 16 vCPUs (AMD EPYC, Intel Xeon).", "rev-vdW-DF2 single point on a slab in our DFT code, with a search for lower electronic states, 9 runs (112 to 117 atoms): 35 to 1,396 s each on 16 vCPUs (AMD EPYC, Intel Xeon).", "a search for a fragment's poses with the learned potential PET-MAD (101 atoms): 338 s on 16 vCPUs (AMD EPYC).", "a search for a fragment's poses among spectators with the learned potential PET-MAD (117 atoms): 2,225 s on 16 vCPUs (AMD EPYC).", "a search for spectators' places around a held fragment with the learned potential PET-MAD (117 atoms): 429 s on 16 vCPUs (AMD EPYC).", "r²SCAN+rVV10 single point on a slab in our DFT code, with a search for lower electronic states, 5 runs (112 to 117 atoms): 165 to 642 s each on 16 vCPUs (AMD EPYC, Intel Xeon).", "optB88-vdW single point on a slab in our DFT code, with a search for lower electronic states, 5 runs (112 to 117 atoms): 39 to 143 s each on 16 vCPUs (AMD EPYC, Intel Xeon).", "RPBE single point on a slab in our DFT code, with a search for lower electronic states, 5 runs (112 to 117 atoms): 32 to 80 s each on 16 vCPUs (AMD EPYC, Intel Xeon).", "rev-vdW-DF2 force constants of an adsorbate by finite differences in our DFT code (117 atoms): 2,167 s on 16 vCPUs (Intel Xeon).", "rev-vdW-DF2 relaxation with a molecule's height held in our DFT code, with the learned potential PET-MAD choosing the steps, 2 runs (117 atoms): 293 to 383 s each on 16 vCPUs (AMD EPYC, Intel Xeon)."]}